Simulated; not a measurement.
{"formula": "KCrSe2", "space_group": "R-3m", "property": "refractive index and optical absorption", "method": {"name": "r²SCAN by independent particles, moved to HSE06's gap, without excitons, local fields, phonons or spin–orbit coupling", "program": "dft", "known_error": "We have no test on magnets, and in our tests on 54 other crystals with direct gaps over 1.2 eV, it missed the refractive index measured below the gap by 3% on average."}, "notes": ["In a magnet one shift for all transitions is crude, and those within an ion's own shell, which colour many such crystals, are missing.", "HSE06 can open a false gap in a magnetic chalcogenide, pnictide or intermetallic compound of V, Cr, Fe, Co or Ni that is really a metal, or make a real gap far too wide: in one of our tests three times the measured one.", "The onsets share the error of HSE06's gap. In our tests on 44 magnetic insulators of 3d metals, HSE06 missed the measured gap, mostly an edge of absorption, by 0.7 eV on average, and was usually too wide.", "Coordinates of k are in the reciprocal axes of the conventional cell.", "The remaining notes are on the crystal's structure and ground state.", "r²SCAN can choose the wrong magnetic order, or give one to a crystal that really has none."], "caution": "The crystal's structure or ground state is in some doubt; see the notes after the results.", "values": {"refractive_index_at_long_wavelengths": 2.65, "electronic_permittivity": 7.02, "refractive_index_at_589_nm": 3.22, "refractive_index_at_589_nm_by_polarisation": {"across c": 3.41, "along c": 2.79}, "birefringence_at_long_wavelengths": 0.307, "birefringence_at_589_nm": 0.62, "abbe_number": null, "onset_of_direct_absorption_at_1_per_μm_eV": 2.18, "onset_above_band_gap_eV": 0.57, "onset_of_direct_absorption_at_10_per_μm_eV": 2.39, "direct_absorption_at_589_nm_per_μm": 0, "efficiency_of_an_ideal_solar_cell_0.5_μm_thick_by_direct_absorption_percent": 12.9}, "structure": {"cell": {"a": 3.835, "c": 22.163}, "sites": [["K", "3a", 0, 0, 0], ["Cr", "3b", 0, 0, 0.5], ["Se", "6c", 0, 0, 0.2269]], "relaxed_in": "r²SCAN", "starting_structure": "a calculated one from the Alexandria database"}, "ground_state": {"method": "r²SCAN", "program": "dft", "energy_above_hull_meV_per_atom": 0, "magnetic_order": "ferromagnetic", "kind_of_order_is_decided_in_this_method": false}, "notes_on_the_results": {"notes": ["Every transition is moved up by 0.60 eV, which makes the least direct gap 2.18 eV, as in HSE06. The band gap in HSE06 is 1.60 eV, and without phonons nothing is absorbed between the two.", "The transition across r²SCAN's least direct gap, at a point near k = (0.21, 0, 0.85), is weak: its Kane energy 2|p|²/m is 0.82 eV, as a mean over polarisations (1.2 across c and 0.00 along c). The first transition at that point whose mean Kane energy is 1 eV or more lies 0.39 eV higher.", "The polarisations' onsets lie close together: their spread, from where one reaches 1 per μm to where all do, is 0.02 eV.", "Up to 9 eV, the mean ε₂, smoothed by 0.1 eV, has peaks of 8.0 at 3.0 eV, 8.4 at 4.6 eV, 6.0 at 6.2 eV and 4.8 at 7.2 eV.", "The mean index rises by 0.4360 from 656 to 486 nm, for an Abbe number of 5.1, which doesn't count, since the crystal absorbs at or near those wavelengths.", "Sunlight (AM1.5G) offers 25.4 mA/cm² above the band gap of 1.60 eV, of which a film 500 nm thick on a mirror, with no reflection at its front, absorbs 10.9 by direct transitions. With only the radiative loss of a perfect absorber with that gap, a film's efficiency would be 12.9%. With so indirect a gap a real film also absorbs with a phonon's help, as silicon does, and could be far more efficient.", "The remaining notes are on the crystal's structure and ground state.", "The magnetic order is undecided, since the lowest states are too close to rank with confidence.", "The gap depends on the order: in r²SCAN and on the same k-points, another state, with opposed spins and no net moment, has a gap that is 0.13 eV wider.", "Without a U, the gap in r²SCAN of a compound with moments on an open d shell can be several times too narrow."]}, "run_times": {"this_property": ["HSE06 single point with band energies, 2 runs (4 atoms, 100 k-points, bands at 4 k-points, spin-polarised): 20 to 36 s each on 16 vCPUs (Intel Xeon).", "PBEsol+U single point, 6 runs (4 atoms, 32 k-points, spin-polarised): 5 to 8 s each on 4 vCPUs (Intel Xeon), summing to 43 s.", "PBEsol+U search for the lowest filling of the orbitals (4 atoms, 32 k-points, spin-polarised, light settings): 4 s on 4 vCPUs (Intel Xeon).", "r²SCAN single point with independent-particle optics (4 atoms, 400 k-points, 53 bands, k·p interpolation between the k-points, spin-polarised): 43 s on 4 vCPUs (Intel Xeon).", "r²SCAN single point with independent-particle optics (4 atoms, 400 k-points, 1 k-point for the optics, 13 empty bands, spin-polarised): 28 s on 4 vCPUs (Intel Xeon).", "Together these used 23 vCPU-minutes."]}}